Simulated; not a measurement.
{"formula": "C19H14N2O4", "space_group": "P-1", "property": "band gap", "method": {"name": "HSE06, without phonons or spin–orbit coupling, but for the values that name the coupling", "program": "dft", "known_error": ""}, "notes": ["Coordinates of k are in the reciprocal axes of the conventional cell."], "structure": {"cell": {"a": 5.681, "b": 9.858, "c": 12.774, "alpha": 84.09, "beta": 88.83, "gamma": 77.96}, "sites": [["C", "2i", 0.026, 0.0313, 0.3028], ["C", "2i", 0.0106, 0.191, 0.5497], ["C", "2i", 0.0181, 0.414, 0.7308], ["C", "2i", 0.0372, 0.145, 0.2208], ["C", "2i", 0.0359, 0.2944, 0.7992], ["C", "2i", 0.1555, 0.7199, 0.1326], ["C", "2i", 0.1897, 0.4795, 0.2722], ["C", "2i", 0.2077, 0.814, 0.3998], ["C", "2i", 0.1933, 0.9729, 0.6412], ["C", "2i", 0.2123, 0.0891, 0.5692], ["C", "2i", 0.229, 0.92, 0.3255], ["C", "2i", 0.2584, 0.6191, 0.511], ["C", "2i", 0.2511, 0.1348, 0.1535], ["C", "2i", 0.2708, 0.2408, 0.0804], ["C", "2i", 0.3157, 0.8593, 0.9912], ["C", "2i", 0.3651, 0.6135, 0.1343], ["C", "2i", 0.3797, 0.4937, 0.206], ["C", "2i", 0.4504, 0.3675, 0.9384], ["C", "2i", 0.4665, 0.2504, 0.0088], ["H", "2i", -0.0134, 0.9131, 0.0627], ["H", "2i", 0.122, 0.331, 0.0746], ["H", "2i", 0.1685, 0.4247, 0.6792], ["H", "2i", 0.1944, 0.211, 0.8011], ["H", "2i", 0.1975, 0.386, 0.3257], ["H", "2i", 0.2645, 0.5145, 0.4884], ["H", "2i", 0.2895, 0.4496, 0.938], ["H", "2i", 0.341, 0.6177, 0.5879], ["H", "2i", 0.3823, 0.0971, 0.532], ["H", "2i", 0.3969, 0.9175, 0.2837], ["H", "2i", 0.3941, 0.0435, 0.1607], ["H", "2i", 0.3758, 0.7967, 0.7188], ["H", "2i", 0.4493, 0.1118, 0.3628], ["H", "2i", 0.4577, 0.5867, 0.7939], ["O", "2i", -0.0101, 0.3101, 0.4846], ["O", "2i", 0.1306, 0.7503, 0.7936], ["O", "2i", 0.2793, 0.969, 0.9308], ["O", "2i", 0.3748, 0.6959, 0.4326], ["N", "2i", 0.1435, 0.8364, 0.0634], ["N", "2i", 0.3885, 0.8654, 0.6548]], "relaxed_in": "r²SCAN+rVV10", "starting_structure": "a measured one from the Crystallography Open Database"}, "values": {"band_gap_eV": 2.16, "gap_type": "indirect", "valence_top_at": "zone-boundary point k = (0, 0.5, 0.5)", "conduction_bottom_at": "zone-boundary point k = (0.5, 0, 0)", "least_direct_gap_eV": 2.23, "least_direct_gap_at": "zone-boundary point k = (0.5, 0, 0)", "band_gap_with_spin_orbit_eV": 2.16}, "ground_state": {"method": "r²SCAN+rVV10", "program": "dft", "energy_above_hull_meV_per_atom": 228, "band_gap_eV": 1.51, "magnetic_order": "none"}, "notes_on_the_results": {"notes": ["Spin–orbit coupling doesn't change the gap in r²SCAN on this structure, and so is taken not to change HSE06's."]}, "run_times": {"this_property": ["HSE06 single point with band energies (78 atoms, 16 k-points, bands at 4 k-points): 81 s on 32 vCPUs (Intel Xeon).", "r²SCAN single point, 2 runs (78 atoms): 10 s (16 k-points) and 20 s (60 k-points) on 16 vCPUs (AMD EPYC).", "r²SCAN single point with band energies, 2 runs (78 atoms, 16 k-points): 23 s (bands at 45 k-points) and 36 s (bands at 82 k-points) on 16 vCPUs (AMD EPYC).", "r²SCAN+SOC single point with band energies (78 atoms, 16 k-points, with a search for the band edges over many further k-points): 43 s on 16 vCPUs (AMD EPYC).", "Together these used 78 vCPU-minutes.", "Of these, the runs added for a study of the band edges with spin–orbit coupling (methods run: r²SCAN, r²SCAN+SOC) used 35 vCPU-minutes.", "A calculation may also rest on runs that weren't added for it."]}}